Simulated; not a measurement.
{"formula": "MgAl2Te4", "space_group": "I-4", "property": "Seebeck coefficient against doping and temperature", "of": {"carriers": "holes"}, "method": {"name": "Boltzmann equation at a constant relaxation time, on r²SCAN's bands with spin–orbit coupling and without rVV10", "program": "The DFT code and BoltzTraP2 26.3.1", "known_error": "In our only tests with gaps over 1 eV in r²SCAN, on three oxides and TiCoSb, whose gaps reach 2.2 eV, it fell short of all 14 measured coefficients, typically by a third."}, "notes": ["BoltzTraP2 interpolated the bands from 296 k-points that symmetry leaves distinct, and misses further points near the edges by about 2 meV.", "Each mass is that of one parabolic band with as many holes and the same conductivity or Seebeck coefficient.", "The values without an axis are for grains of all orientations side by side.", "While one sign of carrier conducts, the coefficient depends on how the relaxation time changes with energy, and not on its length. The second set of values has scattering in proportion to the density of states, which in doped crystals missed measurements by more, nearly always falling short, and sometimes had the wrong sign.", "The highest power factor is sought among the dopings of 10¹⁷ to 10²¹ per cm³ that give the coefficient the carriers' own sign, and leave the Fermi level within 0.5 eV of the gap.", "Doping only moves the Fermi level in the static crystal's bands, which is crude at 10²¹ per cm³. Phonon drag and polarons are left out, and whether the crystal can be so doped or so heated isn't calculated.", "The remaining notes are on the crystal's structure and ground state.", "The gap in r²SCAN+rVV10 is typically 20 to 30% too narrow, by our tests.", "With spin–orbit coupling a gap in r²SCAN+rVV10 is usually too narrow, so it needn't be nearer the real one than the gap without."], "caution": "The crystal's structure or ground state is in some doubt; see the notes after the results.", "values": {"net_doping_per_cm3": [1e+18, 1e+19, 1e+20, 1e+21], "seebeck_coefficient_microvolt_per_K": {"300 K": [551, 354, 170, 55], "600 K": [649, 451, 258, 102], "900 K": [707, 508, 313, 137]}, "seebeck_coefficient_with_scattering_by_density_of_states_microvolt_per_K": {"300 K": [495, 299, 120, 15], "600 K": [582, 385, 193, 38], "900 K": [636, 438, 243, 70]}, "seebeck_coefficient_by_axis_microvolt_per_K": {"a": {"300 K": [551, 354, 169, 52], "600 K": [646, 448, 255, 96], "900 K": [701, 503, 307, 129]}, "c": {"300 K": [552, 355, 171, 58], "600 K": [654, 456, 264, 112], "900 K": [717, 519, 324, 150]}}, "conductivity_over_relaxation_time_1e18_per_ohm_m_s": {"300 K": [0.031, 0.31, 3.0, 24], "600 K": [0.028, 0.28, 2.7, 22], "900 K": [0.023, 0.23, 2.3, 19]}, "conductivity_over_relaxation_time_by_axis_1e18_per_ohm_m_s": {"a": {"300 K": [0.031, 0.31, 3.0, 24], "600 K": [0.027, 0.27, 2.6, 21], "900 K": [0.022, 0.22, 2.2, 18]}, "c": {"300 K": [0.032, 0.32, 3.1, 26], "600 K": [0.029, 0.29, 2.8, 24], "900 K": [0.025, 0.25, 2.5, 22]}}, "fermi_level_below_the_valence_band_top_eV": {"300 K": [-0.1, -0.04, 0.03, 0.19], "600 K": [-0.26, -0.14, -0.01, 0.17], "900 K": [-0.45, -0.27, -0.09, 0.14]}, "conductivity_mass_in_electron_masses": {"300 K": [0.91, 0.91, 0.92, 1.2], "600 K": [1.0, 1.0, 1.0, 1.3], "900 K": [1.2, 1.2, 1.2, 1.5]}, "seebeck_mass_in_electron_masses": {"300 K": [1.6, 1.6, 1.6, 1.8], "600 K": [1.7, 1.7, 1.7, 1.8], "900 K": [1.7, 1.7, 1.7, 1.8]}, "highest_power_factor_over_relaxation_time_1e10_W_per_m_K2_s": {"300 K": 9.2, "600 K": 25, "900 K": 37}, "doping_at_that_power_factor_per_cm3": {"300 K": 2e+20, "600 K": 5e+20, "900 K": 7e+20}, "seebeck_coefficient_at_that_power_factor_microvolt_per_K": {"300 K": 129, "600 K": 141, "900 K": 163}, "gap_of_these_bands_eV": 2.36}, "structure": {"cell": {"a": 6.194, "c": 11.756}, "sites": [["Mg", "2a", 0, 0, 0], ["Al", "2b", 0, 0, 0.5], ["Al", "2c", 0, 0.5, 0.25], ["Te", "8g", 0.23, 0.2462, 0.6359]], "relaxed_in": "r²SCAN+rVV10", "starting_structure": "a calculated one, made by putting other elements into a structure from the Materials Project or the Crystallography Open Database and relaxing it with the learned potential PET-OMat"}, "ground_state": {"method": "r²SCAN+rVV10", "program": "dft", "energy_above_hull_meV_per_atom": 0, "magnetic_order": "none"}, "notes_on_the_results": {"notes": ["The bands have a gap of 2.36 eV, against a gap of 2.61 eV without spin–orbit coupling.", "Within 0.3 eV of their top, the valence bands have maxima at Γ (one valley, shared by 2 bands).", "The remaining notes are on the crystal's structure and ground state.", "Learned potentials relaxed some other structures of this formula and put them higher, and DFT didn't calculate them, so one may still be lower."]}, "run_times": {"this_property": ["r²SCAN single point, 2 runs (7 atoms): 8 s (4×4×4 k-mesh) and 15 s (200 k-points) on 4 vCPUs (AMD EPYC).", "r²SCAN single point with band energies, 5 runs (7 atoms, 4×4×4 k-mesh): from 10 s (bands at 15 k-points) to 19 s (bands at 56 k-points) on 4 vCPUs (AMD EPYC), summing to 69 s.", "r²SCAN+SOC single point with band energies, 3 runs (7 atoms, 4×4×4 k-mesh): from 13 s (bands at 34 k-points) to 43 s (bands at 138 k-points) on 16 vCPUs, summing to 91 s.", "BoltzTraP2, band interpolation and Boltzmann transport (7 atoms, 18 bands, 296 irreducible k-points): 7 s on 4 vCPUs (Intel Xeon).", "BoltzTraP2, band interpolation and search for valleys (7 atoms, 18 bands, 296 irreducible k-points): 3 s on 4 vCPUs (Intel Xeon).", "Together these used 31 vCPU-minutes."]}}